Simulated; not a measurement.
{"formula": "ZnSnF6", "space_group": "R-3", "property": "refractive index and optical absorption", "method": {"name": "r²SCAN by independent particles, moved to HSE06's gap, without excitons, local fields, phonons or spin–orbit coupling", "program": "dft", "known_error": "In our tests on 54 crystals with direct gaps over 1.2 eV, it missed the refractive index measured below the gap by 3% on average, while Abbe numbers were about a quarter too high, and absorption near the edge was often only half the measured."}, "notes": ["The onsets rest on HSE06's gap, which is too narrow in such halides, and leave out excitons, which lower a real edge and so take back part of that error. In our tests on five, that gap lay from 1.5 eV under the measured edge of absorption to 0.3 above it.", "The remaining notes are on the crystal's structure and ground state.", "The gap of a halide in r²SCAN is typically 25 to 35% too narrow, by our tests."], "values": {"refractive_index_at_long_wavelengths": 1.47, "electronic_permittivity": 2.15, "refractive_index_at_589_nm": 1.48, "refractive_index_at_589_nm_by_polarisation": {"across c": 1.47, "along c": 1.48}, "birefringence_at_long_wavelengths": 0.002, "birefringence_at_589_nm": 0.002, "abbe_number": 80, "onset_of_direct_absorption_at_1_per_μm_eV": 7.01, "onset_above_band_gap_eV": 0.65, "onset_of_direct_absorption_at_10_per_μm_eV": 7.75, "direct_absorption_at_589_nm_per_μm": 0, "efficiency_of_an_ideal_solar_cell_0.5_μm_thick_by_direct_absorption_percent": 0.0}, "structure": {"cell": {"a": 5.139, "c": 13.935}, "sites": [["Zn", "3a", 0, 0, 0], ["Sn", "3b", 0, 0, 0.5], ["F", "18f", 0.0038, 0.3733, 0.2488]], "relaxed_in": "r²SCAN", "starting_structure": "a calculated one from the Materials Project"}, "ground_state": {"method": "r²SCAN", "program": "dft", "energy_above_hull_meV_per_atom": 0, "magnetic_order": "none"}, "notes_on_the_results": {"notes": ["Every transition is moved up by 1.72 eV, which makes the least direct gap 6.36 eV, as in HSE06. That is also its band gap.", "The transition across r²SCAN's least direct gap, at Γ, is forbidden or nearly so: its Kane energy 2|p|²/m is under 0.01 eV. The first transition at that point whose mean Kane energy is 1 eV or more lies 1.16 eV higher.", "Direct absorption that is under 1 per μm, but can still matter in a thick piece, begins at the least direct gap of 6.36 eV.", "The polarisations' onsets lie close together: their spread, from where one reaches 1 per μm to where all do, is 0.03 eV.", "Up to 13 eV, the mean ε₂, smoothed, has peaks of 1.6 at 8.7 eV, 0.96 at 9.8 eV and 1.7 at 12.7 eV."]}, "run_times": {"this_property": ["HSE06 single point (8 atoms, 4×4×4 k-mesh): 9 s on 16 vCPUs (AMD EPYC).", "r²SCAN single point with independent-particle optics, 2 runs (8 atoms, 196 k-points): 7 s (1 k-point for the optics, 16 empty bands) and 78 s (24 empty bands) on 4 vCPUs (AMD EPYC).", "Together these used 8.1 vCPU-minutes."]}}